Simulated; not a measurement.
{"formula": "HgZnTe2", "space_group": "Pmc2_1", "property": "electric field gradients and quadrupole couplings", "method": {"name": "r²SCAN+rVV10", "program": "dft", "known_error": "These runs use's own PAW data, which differ from the ground state's."}, "notes": ["The gradients are for atoms at rest. Vzz is the tensor's principal value of largest size. A coupling is the size of eQVzz/h, for the isotope's tabulated quadrupole moment Q (Stone, IAEA, INDC(NDS)-0833, 2021). A site's number counts its element's sites in the structure's order.", "Spin–orbit coupling is left out, which can move the gradients at and beside Hg and Te. In our tests it moved some heavy elements' by next to nothing, and Bi's in Bi₂Se₃ by over half.", "We haven't compared a gradient at Hg with measurement, so the known error doesn't cover it.", "The remaining notes are on the crystal's structure and ground state.", "The ground state's two gaps alone don't show whether spin–orbit coupling has inverted the bands.", "Without spin–orbit coupling, a narrow gap in r²SCAN+rVV10 of a compound of Sb, Te, Hg or Tl can be too wide as well as too narrow.", "With spin–orbit coupling a gap in r²SCAN+rVV10 is usually too narrow, unless the bands are inverted, so it needn't be nearer the real one than the gap without."], "structure": {"cell": {"a": 4.421, "b": 7.71, "c": 7.327}, "sites": [["Hg", "2a", 0, 0.1731, 0], ["Zn", "2b", 0.5, 0.3364, 0.4907], ["Te", "2a", 0, 0.1769, 0.3834], ["Te", "2b", 0.5, 0.3497, 0.8512]], "relaxed_in": "r²SCAN+rVV10", "starting_structure": "a calculated one from the Alexandria database"}, "values": {"sites": {"Hg": {"Vzz_1e21_V_per_m2": -4.51, "asymmetry": 0.05, "Vzz_axis": "at 34° to its shortest bond (to Te)", "isotope": "201Hg", "quadrupole_coupling_size_MHz": 42.2, "highest_NQR_line_MHz": 21.1}, "Zn": {"Vzz_1e21_V_per_m2": 0.77, "asymmetry": 0.21, "isotope": "67Zn", "quadrupole_coupling_size_MHz": 2.26, "highest_NQR_line_MHz": 0.673}, "Te1": {"Vzz_1e21_V_per_m2": 7.44, "asymmetry": 0.58}, "Te2": {"Vzz_1e21_V_per_m2": -4.98, "asymmetry": 0.31}}}, "ground_state": {"method": "r²SCAN+rVV10", "program": "dft", "energy_above_hull_meV_per_atom": 13, "magnetic_order": "none"}, "notes_on_the_results": {"notes": ["Among the atoms of Hg, Vzz lies along 2 different directions.", "The remaining notes are on the crystal's structure and ground state.", "Another structure of this formula, one built by analogy in space group I-42d, lies 10 meV per atom below the crystal."]}, "run_times": {"this_property": ["r²SCAN+rVV10 single point with electric field gradients (8 atoms, 160 k-points): 24 s on 4 vCPUs (Intel Xeon)."]}}